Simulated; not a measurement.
{"formula": "CdAlSbS", "space_group": "R3m", "property": "infrared spectrum", "method": {"name": "r²SCAN+rVV10, from the harmonic vibrations at Γ and the Born charges, with the response to a field in r²SCAN", "program": "dft", "known_error": "In our tests of r²SCAN on 200 measured infrared and Raman lines of 41 crystals, half of the frequencies were within 1.6% and nine in ten within 7%, soft ones worst, but no intensity was compared with a measurement."}, "notes": ["By symmetry, the optical modes are 3A1 + 3E, seen in both Raman and infrared spectra.", "Only a few kinds of bond are examined in naming a mode's motion, so it may also stretch others.", "The lines are at their harmonic, transverse frequencies. Stability away from Γ wasn't calculated. Intensities are areas, averaged over directions and for a mole of the formula as it's written. A relative one has the largest as 100. Brackets give the direction of the field that is absorbed. Only the main shares of the kinetic energy are given.", "The values leave out spin–orbit coupling.", "The remaining notes are on the crystal's structure and ground state.", "Without spin–orbit coupling, a narrow gap in r²SCAN+rVV10 of a compound of Sb, Te, Hg or Tl can be too wide as well as too narrow.", "With spin–orbit coupling a gap in r²SCAN+rVV10 is usually too narrow, so it needn't be nearer the real one than the gap without."], "caution": "Some of these results are doubtful; see the notes after them.", "structure": {"cell": {"a": 4.267, "c": 20.548}, "sites": [["Cd", "3a", 0, 0, 0], ["Al", "3a", 0, 0, 0.4883], ["Sb", "3a", 0, 0, 0.8657], ["S", "3a", 0, 0, 0.3769]], "relaxed_in": "r²SCAN+rVV10", "starting_structure": "a calculated one, made by putting other elements into a structure from the Materials Project or the Crystallography Open Database and relaxing it with the learned potential PET-OMat"}, "values": {"infrared_active_lines": 6, "strongest_line_cm-1": 413, "its_intensity_km_per_mol": 454, "total_intensity_km_per_mol": 1303, "highest_polar_longitudinal_frequency_cm-1": 447, "lines": [{"frequency_cm-1": 48, "symmetry": "E (⊥ c)", "relative_intensity": 0, "raman_active": true, "kinetic_energy": "Cd 46%, Sb 41%"}, {"frequency_cm-1": 162, "symmetry": "A1 (∥ c)", "relative_intensity": 19, "raman_active": true, "kinetic_energy": "Cd 62%, Sb 28%"}, {"frequency_cm-1": 209, "symmetry": "E (⊥ c)", "relative_intensity": 72, "raman_active": true, "kinetic_energy": "S 83%, Cd 15%", "motion": "stretches Cd–S"}, {"frequency_cm-1": 215, "symmetry": "A1 (∥ c)", "relative_intensity": 3, "raman_active": true, "kinetic_energy": "S 46%, Sb 31%, Al 23%", "motion": "shifts AlS groups"}, {"frequency_cm-1": 333, "symmetry": "E (⊥ c)", "relative_intensity": 91, "raman_active": true, "kinetic_energy": "Al 83%, Sb 17%", "motion": "stretches Al–Sb"}, {"frequency_cm-1": 413, "symmetry": "A1 (∥ c)", "relative_intensity": 100, "raman_active": true, "kinetic_energy": "Al 64%, S 36%", "motion": "stretches Al–S"}]}, "ground_state": {"method": "r²SCAN+rVV10", "program": "dft", "energy_above_hull_meV_per_atom": 36, "magnetic_order": "none"}, "notes_on_the_results": {"notes": ["The second strongest line, at 333 cm⁻¹, is 91% as strong as the strongest, so a small error could make them change places.", "The Born charges, as means over directions and each element's atoms, are 2.19 for Cd, 2.10 for Al, −1.71 for Sb and −2.58 for S. A line's dipole needn't follow from the mean Born charges, since their principal values run from −1.91 to −1.31 for Sb and from −3.24 to −2.24 for S."]}, "run_times": {"this_property": ["r²SCAN+rVV10 finite-difference Γ-point phonons with their ground state (4 atoms, 392 k-points): 38 s on 4 vCPUs (AMD EPYC 9R45).", "r²SCAN DFPT permittivity and Born charges with their ground state (4 atoms, 392 k-points, further k-points of its own for the field's response): 1.9 min on 4 vCPUs (Intel Xeon 6975P-C).", "Together these used 10 vCPU-minutes."]}}